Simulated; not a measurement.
{"formula": "CH5B9Br5Cs", "space_group": "P4/nmm", "property": "relaxed structure and formation energy", "method": {"name": "r²SCAN+rVV10", "program": "dft", "known_error": "On molecular and organic crystals with hydrogen in our tests, none with a Hubbard U, it put 14 formation energies 0.1 eV per atom below their measured enthalpies, and made volumes 5% too small, on average. Its competing phases and elements may have used one too. Put on one zero, their energies agreed within 0.13 meV per atom in nine of ten, but about one magnetic run in fifty ended in another state."}, "notes": ["The hull is built from a list of measured and predicted phases of these elements, in the same method. Most of those were relaxed by a learned potential and then loosely by DFT, which in a few left the potential's cell as it was.", "The formation energy leaves out zero-point energy, which matters with so much hydrogen.", "An organic compound can lie far above the hull and still keep, since its bonds change only over high barriers.", "The groups are judged by their atoms' distances, and leave out bonds to metals.", "A label such as B1 counts that element's sites, in the structure's order.", "Our list of phases has no other structure of this formula, so none was compared.", "The gap in r²SCAN+rVV10 is typically 20 to 30% too narrow, by our tests."], "values": {"formation_energy_eV_per_atom": -0.452, "energy_above_hull_meV_per_atom": 52, "cohesive_energy_eV_per_atom": 4.47, "band_gap_eV": 3.76, "gap_is_direct": false, "least_direct_gap_eV": 3.86, "density_g_per_cm3": 2.95, "volume_Å3_per_atom": 17.36, "magnetic_order": "none", "covalent_groups_of_non_metals_per_formula_unit": {"CH5B9Br5": 1}, "dimensions_of_bonding": 2, "is_polar": false, "nearest_neighbours_Å": {"C–H": 1.08, "B–H": 1.18, "B–B": 1.68, "B–Br": 1.94, "Cs–Br": 3.79}, "neighbours": {"Cs": "12 Br (8 at 3.79 and 4 at 4.19 Å) [distorted CsBr₁₂ cuboctahedron]", "B1": "4 B at 1.68 Å and 1 Br at 1.94 Å", "B2": "1 H at 1.18 Å, 1 C at 1.60 Å and 4 B (2 at 1.80 and 2 at 1.84 Å)", "B3": "5 B (1 at 1.68, 2 at 1.80 and 2 at 1.83 Å) and 1 Br at 1.97 Å", "C": "1 H at 1.08 Å and 4 B at 1.60 Å", "H1": "1 C at 1.08 Å", "H2": "1 B at 1.18 Å", "Br1": "1 B at 1.94 Å and 4 Cs at 4.19 Å", "Br2": "1 B at 1.97 Å and 2 Cs at 3.79 Å"}, "shortest_distances_of_other_pairs_Å": {"Cs–B": 4.6}, "lowest_mixture_of_other_formulas": [{"formula": "Cs2B12Br12", "space_group": "R-3", "share_of_atoms": 0.516, "formation_energy_eV_per_atom": -0.771, "structure_is_from": "the Materials Project"}, {"formula": "CH4", "space_group": "I-43m", "share_of_atoms": 0.167, "formation_energy_eV_per_atom": -0.258, "structure_is_from": "the Materials Project"}, {"formula": "B13C2", "space_group": "R-3m", "share_of_atoms": 0.107, "formation_energy_eV_per_atom": -0.093, "structure_is_from": "the Materials Project"}, {"formula": "B14H16", "space_group": "C2/c", "share_of_atoms": 0.107, "formation_energy_eV_per_atom": -0.097, "structure_is_by_analogy": true}, {"formula": "Cs2B12H12", "space_group": "Fm-3", "share_of_atoms": 0.103, "formation_energy_eV_per_atom": -0.416, "structure_is_from": "the Materials Project"}], "energy_above_that_mixture_meV_per_atom": 52}, "measured": ["Measured at 150 K: a = 8.387 Å and c = 10.585 Å (Franken et al., New Journal of Chemistry, 2004; COD 7050392). The relaxed volume is 2.1% smaller. In the measured cell, the relaxed fractional coordinates put every atom but H within 0.09 Å of its measured place, and every H within 0.29 Å. A measured place of H is often rough, above all where it was found with X-rays, which hardly see H and put it too near the atom that it is bonded to.", "Measured: volume 17.73 Å³/atom (150 K, diffraction)."], "structure": {"origin_choice": 2, "cell": {"a": 8.376, "c": 10.393}, "sites": [["Cs", "2a", 0.75, 0.25, 0], ["B", "2c", 0.25, 0.25, 0.1943], ["B", "8i", 0.25, 0.0943, 0.4428], ["B", "8j", 0.1407, 0.1407, 0.2979], ["C", "2c", 0.25, 0.25, 0.5313], ["H", "2c", 0.25, 0.25, 0.6348], ["H", "8i", 0.25, 0.5356, 0.4875], ["Br", "2c", 0.25, 0.25, 0.0078], ["Br", "8j", 0.0134, 0.0134, 0.773]], "relaxed_in": "r²SCAN+rVV10", "before_relaxation": {"source": "a measured one from the Crystallography Open Database", "space_group": "P4/nmm", "origin_choice": 2, "cell": {"a": 8.387, "c": 10.585}, "sites": [["Cs", "2a", 0.75, 0.25, 0], ["B", "2c", 0.25, 0.25, 0.1921], ["B", "8i", 0.25, 0.0935, 0.4372], ["B", "8j", 0.1403, 0.1403, 0.2941], ["C", "2c", 0.25, 0.25, 0.5236], ["H", "2c", 0.25, 0.25, 0.608], ["H", "8i", 0.25, 0.539, 0.479], ["Br", "2c", 0.25, 0.25, 0.0094], ["Br", "8j", 0.0133, 0.0133, 0.7748]]}}, "notes_on_the_results": {"notes": ["DFT reaches this structure both by itself and after a learned potential has taken the relaxation's first steps. No distortion of lower symmetry was looked for, except any that an order of spins or orbitals brings, so the crystal may be unstable against one.", "The strongest bonds, judged by their lengths, form layers, and the shortest contact between those is H–H at 2.55 Å. Between atoms other than H it is C–Br at 3.76 Å.", "The formation energy is relative to bcc Cs, α-rhombohedral B, graphite, H₂ molecules and solid Br₂.", "The relaxed crystal is itself among the listed phases, and the Materials Project or the COD lists a sample in its space group.", "No moments survive from a start with parallel spins.", "The band gap is indirect, from M to Z. The least direct gap lies at Γ."]}, "run_times": {"relaxation_and_ground_state": ["The learned potential PET-MAD, first guess at the structure, which DFT may not use (42 atoms): 19 s on 4 vCPUs (AMD EPYC).", "r²SCAN+rVV10 single point, 2 runs (42 atoms, 3×3×3 k-mesh, spin-polarised): 12 to 13 s each on 16 vCPUs (AMD EPYC).", "r²SCAN+rVV10 relaxation, 4 runs (42 atoms): from 10 s (8 k-points, 4 steps) to 20 s (3×3×3 k-mesh, 9 steps) on 16 vCPUs (AMD EPYC), summing to 58 s.", "r²SCAN+rVV10 single point with band energies, 2 runs (42 atoms, 3×3×3 k-mesh): 13 s (bands at 11 k-points) and 14 s (bands at 26 k-points) on 16 vCPUs (AMD EPYC).", "Together these used 31 vCPU-minutes."]}}